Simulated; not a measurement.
{"formula": "YMnO3", "space_group": "Pnma", "property": "magnetic ground state among collinear orders", "method": {"name": "r²SCAN+U (U = 1.7 eV on Mn)", "program": "dft", "known_error": "On oxides and halides with a U in our tests, it told rightly whether a magnet has a net moment or is an antiferromagnet in 158 of 184, missed measured ordered moments by 0.3 μB on average, and gave an order to 10 of 11 that really have none."}, "notes": ["The moments are spins alone, and a site's is that within a sphere whose radius is about 0.4 of its atom's shortest bond.", "A label such as O2 counts that element's sites, in the structure's order.", "A real form can lie above another if it is made at high pressure or temperature. DFT can also misrank two forms, as r²SCAN puts rutile above anatase, and hcp Co above bcc.", "In our tests on oxides, the gap in r²SCAN with a U missed measured ones by 0.5 eV on average, and was about as often too wide as too narrow."], "caution": "Some of these results are doubtful; see the notes after them.", "values": {"magnetic_order": "ferromagnetic", "kind_of_order_is_decided_in_this_method": true, "net_moment_μB_per_formula_unit": 4.0, "magnetisation_T": 0.82, "site_moments_μB": {"Mn": 3.35, "O2": 0.04}, "list_of_orders": [{"order": "parallel spins", "energy_meV_per_magnetic_atom": 0}, {"order": "spins opposed in half of the Mn–Mn pairs at 3.69 Å, none at 3.93 Å and none at 5.28 Å", "energy_meV_per_magnetic_atom": 2.6}, {"order": "spins opposed in all of the Mn–Mn pairs at 3.69 Å, none at 3.93 Å and none at 5.28 Å", "energy_meV_per_magnetic_atom": 4.8}, {"order": "spins opposed in none of the Mn–Mn pairs at 3.69 Å, 1/4 at 3.93 Å and half at 5.28 Å", "energy_meV_per_magnetic_atom": 8.1}, {"order": "spins opposed in all of the Mn–Mn pairs at 3.69 Å, all at 3.93 Å and none at 5.28 Å", "energy_meV_per_magnetic_atom": 45}]}, "measured": ["The measured magnetic order is antiferromagnetic, in an E-type pattern, by magnetic susceptibility and x-ray diffraction, on a single crystal, at low temperature (Okuyama et al., arXiv:1107.2467, 2011).", "The measured ordered moment of its Mn atoms is 3.89 μB, the amplitude of a sinusoidal modulation, at 1.7 K, by neutron diffraction, on a polycrystal (Martínez and co-authors).", "A real order can be non-collinear, or repeat over a longer distance than any of the few arrangements that are calculated.", "An ordered moment that is measured by neutrons includes the orbital part, and in an antiferromagnet is lowered by zero-point fluctuations of the spins, while a calculated one is the spin within a sphere.", "Measured on YMnO3 (hexagonal, P63cm): saturation moment per atom 0.04 μB (in a saturating field, average per Mn over oxygen-deficient strained film on Al2O3 with coexisting ferromagnetic and antiferromagnetic regions, SQUID magnetometry)."], "structure": {"cell": {"a": 5.834, "b": 7.388, "c": 5.278}, "sites": [["Y", "4c", 0.0831, 0.25, 0.4821], ["Mn", "4a", 0, 0, 0], ["O", "4c", 0.4603, 0.25, 0.6146], ["O", "8d", 0.1731, 0.5545, 0.7018]], "relaxed_in": "r²SCAN+U (U = 1.7 eV on Mn)", "starting_structure": "a calculated one from the Materials Project"}, "ground_state": {"method": "r²SCAN+U", "program": "dft", "energy_above_hull_meV_per_atom": 7}, "notes_on_the_results": {"notes": ["By their coarse meshes of k-points, the list's energies can be several meV off.", "The crystal lies 7 meV per atom above another structure of this formula, a measured one (COD 2011820) in space group P6_3cm.", "The pairs that O bridges at over 140° are Mn–O–Mn at 3.69 Å (141°) and 3.93 Å (144°).", "This is the lowest state found from 18 collinear starts. The list's distances and energies, per Mn, are from rougher runs with fewer k-points, on the structure relaxed from parallel spins. With the full k-points, and relaxed only where that promised a gain, the best other state of short period lies 4.8 meV per Mn higher. An order that turns over less often, as with two layers up and two down, lies closer to parallel spins, at +2.6 meV per Mn with the full k-points, but isn't counted as the best other state. The list leaves out further states, from +15.5 up.", "The electrons with a U may settle in several states, and this is the lowest that a search found in this cell."]}}